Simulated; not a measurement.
{"formula": "Rb2PdP2", "space_group": "Cmcm", "property": "Bader charges", "method": {"name": "r²SCAN+rVV10, with Bader's analysis of the density", "program": "our DFT code", "known_error": "In our tests on over 100 crystals, our DFT code's and VASP's mean charges of an element differed by 0.01 e in the median, and by about 0.3 e at most, in perchlorates, where our DFT code's match a calculation with all the electrons."}, "notes": ["A Bader charge is not an oxidation state: in a salt it's usually smaller, and in an alloy it also counts how the atoms share the space.", "Our own script averages the atoms' charges, and gives any maximum of the density on a bond between two like atoms of a non-metal or metalloid to those atoms.", "The remaining notes are on the crystal's structure and ground state.", "The gap in r²SCAN+rVV10 is typically 20 to 30% too narrow, by our tests."], "values": {"mean_charges_e": {"Rb": 0.76, "Pd": -0.22, "P": -0.66}, "mean_basin_volumes_Å3": {"Rb": 28.7, "Pd": 21.4, "P": 31.0}}, "structure": {"cell": {"a": 6.526, "b": 14.4, "c": 5.987}, "sites": [["Rb", "4c", 0, 0.2113, 0.25], ["Rb", "4c", 0, 0.5826, 0.25], ["Pd", "4a", 0, 0, 0], ["P", "8g", 0.1662, 0.8929, 0.25]], "relaxed_in": "r²SCAN+rVV10", "starting_structure": "a calculated one from the Materials Project"}, "ground_state": {"method": "r²SCAN+rVV10", "program": "our DFT code", "energy_above_hull_meV_per_atom": 0, "magnetic_order": "none"}, "run_times": {"this_property": ["Our DFT code, r²SCAN+rVV10 single point with Bader charges (10 atoms, 160 k-points): 34 s on 4 vCPUs (Intel Xeon)."]}}